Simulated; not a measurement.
{"formula": "SrAl2O(BO3)2", "space_group": "R32", "property": "orbital make-up of the electronic states", "method": {"name": "r²SCAN, with Löwdin's projections of the states", "program": "our DFT code", "known_error": "In our tests on 61 crystals, our DFT code and VASP agreed within 0.05 eV on a centre and 1 point on a share nine times in ten, but another choice of orbitals often changes a share by 10 to 60% of itself, and typically moves a centre by 0.1 eV, or by 0.3 for an early metal's d and 0.7 for a metal's p."}, "notes": ["Our DFT code projects the states on free atoms' orbitals, made orthogonal by Löwdin's method, and our own script averages over energy, so counts and shares are approximate.", "A shell's centre is the mean energy of the middle 80% of its filled states, over all its element's atoms, and its marks are the means around their 10% and 90% points. Its count includes its share of the bonds, so a formally empty shell has one too.", "What a shell has below the lowest energy that is counted, as in the 2s bands of N, O and F, is left out, so its count can be short.", "Energies are from the valence-band top, and states are counted down to −12 eV. A shell may have gaps between its marks, so its centre is a mean and needn't be a level. Weight in a distant band can pull a mark far out, and the centre too.", "The shares of the highest filled and the lowest empty state are means over any states that are degenerate with them. Those within 0.3 eV can differ, since a flatter band nearby can outweigh that state.", "The empty d shell of Sr is projected on for the shares, and not for the counts.", "The d shell of Sr is wide enough to take in part of the neighbours' states, so its weight in the filled states can be too high.", "The remaining notes are on the crystal's structure and ground state.", "The gap in r²SCAN is typically 20 to 30% too narrow, by our tests."], "caution": "Some of these results are doubtful; see the notes after them.", "structure": {"cell": {"a": 4.903, "c": 24.115}, "sites": [["Sr", "3a", 0, 0, 0], ["Al", "6c", 0, 0, 0.4304], ["B", "6c", 0, 0, 0.2651], ["O", "3b", 0, 0, 0.5], ["O", "18f", 0.0293, 0.4211, 0.9342]], "relaxed_in": "r²SCAN", "starting_structure": "a calculated one from the Open Quantum Materials Database"}, "values": {"filled_shells": {"Al 3p": {"electrons_per_atom": 0.7, "centre_eV": -3.32, "lower_mark_eV": -6.1, "upper_mark_eV": -0.5}, "B 2p": {"electrons_per_atom": 1.0, "centre_eV": -4.51, "lower_mark_eV": -5.8, "upper_mark_eV": -3.1}, "O 2p": {"electrons_per_atom": 5.1, "centre_eV": -2.59, "lower_mark_eV": -6.1, "upper_mark_eV": -0.4}}, "shares_within_0.3_eV_of_the_valence_band_top_percent": {"O 2p": 94, "Al 3p": 4, "the rest": 2}, "shares_within_0.3_eV_of_the_conduction_band_bottom_percent": {"Al 3p": 8, "B 2p": 2, "O 2p": 2, "Sr 4d": 1, "the rest": 87}, "shares_of_the_highest_filled_state_percent": {"O 2p": 96, "Al 3p": 3, "the rest": 1}, "shares_of_the_lowest_empty_state_percent": {"Al 3p": 6, "B 2p": 2, "the rest": 91}}, "ground_state": {"method": "r²SCAN", "program": "our DFT code", "energy_above_hull_meV_per_atom": 23, "magnetic_order": "none"}, "notes_on_the_results": {"notes": ["The rest of the states lies in shells that aren't named, such as most elements' outer s, or in no orbital, as between the atoms. At the conduction-band bottom it is so large that the named shells are a poor description. Most metals' empty p shells aren't projected on, so their neighbours' counts and shares take in part of that weight."]}, "run_times": {"this_property": ["Our DFT code, r²SCAN single point with density of states, 2 runs (12 atoms, 6×6×6 k-mesh, 13×13×13 k-mesh for the density of states): 19 to 25 s each on 16 vCPUs (AMD EPYC).", "Of these, the runs added for the analysis of the shells (methods run: r²SCAN) used 6.7 vCPU-minutes.", "Of these, the runs added for the analysis of the band edges (methods run: r²SCAN) used 5.1 vCPU-minutes.", "A calculation may also rest on runs that weren't added for it."]}}